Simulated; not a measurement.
{"formula": "Y2MnFeSi2", "space_group": "P-4m2", "property": "a calculation that gave no result", "of": {"calculation": "the spins' linear response", "settings": {"transition": "Néel", "functional": "r2SCAN"}}, "method": {"name": "the spins' linear response, for the crystal as relaxed in r²SCAN", "program": "dft"}, "notes": ["The remaining notes are on the crystal's structure and ground state.", "r²SCAN puts the magnetic metals Cr, Fe and Co too low in energy beside many of their compounds, so one that has been made can seem unstable, most of all where that element is among its competing phases.", "r²SCAN can give a metal moments that are too large, or that the real one lacks, and can choose the wrong order."], "caution": "The crystal's structure or ground state is in some doubt; see the notes after the results.", "structure": {"cell": {"a": 3.989, "c": 7.05}, "sites": [["Y", "2g", 0, 0.5, 0.3352], ["Mn", "1a", 0, 0, 0], ["Fe", "1b", 0.5, 0.5, 0], ["Si", "2g", 0, 0.5, 0.7854]], "relaxed_in": "r²SCAN", "starting_structure": "a calculated one from the Open Quantum Materials Database"}, "ground_state": {"method": "r²SCAN", "program": "dft", "energy_above_hull_meV_per_atom": 58, "magnetic_order": "antiferromagnetic", "kind_of_order_is_decided_in_this_method": false}, "notes_on_the_results": {"notes": ["The calculation in r²SCAN gave no ordering temperature. The response couldn't be completed, as happens where a moment dies on the finer mesh or the state is unstable, so there are no values.", "The remaining notes are on the crystal's structure and ground state.", "The magnetic order is undecided, since the lowest states are too close to rank with confidence.", "In its magnetic order, a distortion strains the crystal by up to 0.9% and shifts atoms by up to 0.02 Å, which is averaged out in the structure that is given."]}, "run_times": {"this_calculation": ["r²SCAN single point (12 atoms, 64 k-points, spin-polarised, light settings): 25 s on 4 vCPUs (AMD EPYC).", "r²SCAN single point with exchange couplings, stopped by an error (12 atoms, 440 k-points, spin-polarised): 7.0 min on 16 vCPUs (AMD EPYC).", "Together these used 1.9 vCPU-hours."]}}